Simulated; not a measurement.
{"formula": "Sc5ZrSb6", "space_group": "C2/m", "property": "Bader charges", "method": {"name": "r²SCAN+rVV10, with Bader's analysis of the density", "program": "our DFT code", "known_error": "In our tests on over 100 crystals, our DFT code's and VASP's mean charges of an element differed by 0.01 e in the median, and by about 0.3 e at most, in perchlorates, where our DFT code's match a calculation with all the electrons."}, "notes": ["A Bader charge is not an oxidation state: in a salt it's usually smaller, and in an alloy it also counts how the atoms share the space.", "Our own script averages the atoms' charges, and gives any maximum of the density on a bond between two like atoms of a non-metal or metalloid to those atoms.", "Electrons between the atoms, as in an electride, count as an atom's unless the density has a maximum there.", "The values leave out spin–orbit coupling."], "values": {"mean_charges_e": {"Sc": 1.57, "Zr": 1.59, "Sb": -1.57}, "mean_basin_volumes_Å3": {"Sc": 12.2, "Zr": 16.1, "Sb": 37.2}}, "structure": {"cell": {"a": 7.159, "b": 12.407, "c": 7.16, "beta": 109.43}, "sites": [["Sc", "2a", 0, 0, 0], ["Sc", "4g", 0, 0.3336, 0], ["Sc", "4h", 0, 0.1666, 0.5], ["Zr", "2d", 0, 0.5, 0.5], ["Sb", "4i", 0.2498, 0, 0.7502], ["Sb", "8j", 0.2496, 0.1669, 0.2496]], "relaxed_in": "r²SCAN+rVV10", "starting_structure": "a calculated one from the Alexandria database"}, "ground_state": {"method": "r²SCAN+rVV10", "program": "our DFT code", "energy_above_hull_meV_per_atom": 9, "magnetic_order": "none"}, "run_times": {"this_property": ["Our DFT code, r²SCAN+rVV10 single point with Bader charges (12 atoms, 288 k-points): 12 s on 16 vCPUs (AMD EPYC)."]}}